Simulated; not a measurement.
{"formula": "Si(CN2)2", "space_group": "Pn-3m", "property": "point defect", "of": {"defect": "B on Si's site"}, "method": {"name": "HSE06 supercell at one k-point, with the atoms relaxed from where r²SCAN left them after a search in PBEsol, and corrected for its size, with r²SCAN's changes of energy in a larger supercell of 126 atoms", "program": "VASP 6.6.1, with our DFT code for the band gap and the permittivities, and pydefect 0.10.1 for the correction", "known_error": "Only two deep acceptors' levels were checked, which were 0.06 and 0.13 eV deeper than measured; it binds localised holes less deeply than our study in r²SCAN, by up to 2 eV in the widest gaps; those tests had no larger supercell and no relaxation in the hybrid."}, "notes": ["Charges from +1 to −1 were calculated, in a supercell of 56 atoms whose images lie 11.5 Å apart. There, at one mean-value k-point, away from Γ, VASP relaxed nine defect structures with PBEsol, and then, with r²SCAN, the best at each charge that the defect held. A relaxation stops, often at its first step in the second functional, once it is predicted to gain under 4 meV more in the first or 8 meV in the second, and that gain is counted. One that runs out of steps may have up to 50 meV left. The size correction (after Kumagai and Oba) uses a static permittivity of 4.5.", "This B has no valence electron left to give once the defect's charge is −1, so at +1 the further holes are on the host's atoms, some of which may have formed a new bond. Only the nearest neighbours are listed, so longer bonds may be left out.", "The remaining notes are on the crystal's structure and ground state.", "The gap in r²SCAN is typically 20 to 30% too narrow, by our tests."], "caution": "Some of these results are doubtful; see the notes after them.", "structure": {"origin_choice": 2, "cell": {"a": 6.641}, "sites": [["Si", "2a", 0.25, 0.25, 0.25], ["C", "4b", 0, 0, 0], ["N", "8e", 0.1043, 0.1043, 0.1043]], "relaxed_in": "r²SCAN", "starting_structure": "a calculated one from the Materials Project"}, "values": {"host_band_gap_eV": 5.58, "stable_charges": [1, 0, -1], "further_charges_may_be_stable": true, "transition_levels": [{"charges": "+1/0", "above_valence_band_eV": 0.28, "below_conduction_band_eV": 5.29}, {"charges": "0/-1", "above_valence_band_eV": 0.76, "below_conduction_band_eV": 4.82}], "capture_of_a_carrier": {"charge_before": 0, "captures": "electron", "zero_phonon_line_eV": 4.82, "relaxation_energy_eV": 0.55, "mean_phonon_energy_meV": 160, "huang_rhys_factor": 3.5, "classical_barrier_to_nonradiative_capture_eV": 8.19, "emission_peak_if_radiative_eV": 4.26, "emission_width_at_300_K_eV": 0.7}}, "ground_state": {"method": "r²SCAN", "program": "our DFT code", "energy_above_hull_meV_per_atom": 222, "magnetic_order": "none"}, "notes_on_the_results": {"notes": ["The perfect crystal gains by a distortion that a defect or a carrier set off in another calculation, so it is probably unstable at 0 K, and these numbers are for the undistorted form.", "VASP then relaxed the perfect cell and four of the defect's structures in HSE06, on the same lattice. The perfect cell's atoms hardly moved. The valence-band top is the perfect cell's highest level, moved by r²SCAN's step from its k-point to the true top. The gap of 5.58 eV is HSE06's by our DFT code on r²SCAN's structure, plus the 0.01 eV by which relaxing widened it at the cell's k-point.", "With r²SCAN, VASP also relaxed the states that are stable or nearly so in a larger supercell, of 126 atoms whose images lie 14.9 Å apart, and corrected them likewise. That changed their energies by −0.10 eV at 0 and −0.12 eV at −1. HSE06 wasn't run in that cell, and its energies at those charges are given the same changes.", "As the Fermi level rises through the gap, the defect's charge goes from +1 to 0, then −1. (+1/0) lies 0.28 eV above the valence-band top and 5.29 eV below the conduction-band bottom. (0/−1) lies 0.76 eV above the valence-band top and 4.82 eV below the conduction-band bottom.", "Counting from the valence-band top, the study from r²SCAN's energies, in HSE06's gap of 5.57 eV on r²SCAN's structure, has (0/−1) at 1.57 eV. That study's energy at a charge of 0 isn't plain r²SCAN's, whose self-interaction tends to spread a carrier. The trapped hole's energy is taken from its orbital, as calculated in the same structure without that carrier.", "At a charge of −1, it has 4 N at 1.53 Å, where Si had 4 N at 1.68 Å. At a charge of 0, with one unpaired electron and 63% of the atoms' spin on four N, it has 4 N at 1.50 to 1.54 Å, where Si had 4 N at 1.68 Å. At a charge of +1, it has 3 N at 1.39 to 1.61 Å, where Si had 4 N at 1.68 Å (of which 1 N is now 2.59 Å away), and lies 0.5 Å off the site, and one N atom has moved 1.4 Å off its site.", "The defect's own relaxation in HSE06 gained 0.83 eV at +1, 0.04 eV at 0 and 0.01 eV at −1. With self-interaction taken out, the study in r²SCAN traps a hole 1.57 eV from the valence-band top, at a charge of 0. Methods can differ by half an eV or more on such a carrier, even on one structure.", "At a charge of 0 the defect can capture an electron from the conduction-band bottom, which frees 4.82 eV. The atoms then move, by 0.6 amu^½ Å in mass-weighted distance, and give 0.55 eV to phonons, so the emission peaks at 4.26 eV. Of that relaxation, 0.33 eV is the correction for the cell's size, mostly for the ions' polarisation beyond it. The motion and its forces are only those within the cell. By the forces that set off that motion, the phonons' mean energy is 160 meV, and so the Huang–Rhys factor is 3.5. That makes the band 0.70 eV wide at half its height in the cold, and 0.70 eV at 300 K. The two states' parabolas cross 8.2 eV up, which is the classical barrier to capture without light. Any error in HSE06's gap passes into these energies. Stiff modes rule the phonons' mean energy, so the Huang–Rhys factor is a lower bound. In our one test, HSE06 put the emission of C in GaN 0.6 eV too low.", "No starting structure put a second hole into the first one's distortion, so a state with two may lie lower than any here, which would deepen its level or add one.", "The larger supercell lowers the level (+1/0) by 0.10 eV, or 2% of the gap. That move may be false, since the charge +1 wasn't run there and got no change. In the study in r²SCAN, the last hole at a charge of +1 is bound hardly more deeply, if at all, than one that traps itself in the perfect crystal, which gains perhaps 0.19 eV with its self-interaction avoided. So it may belong or pass to the host, and that charge may not be stable. HSE06 often makes so wide a gap too narrow, by a few tenths of an eV or, in the widest, by over 2 eV, so levels may lie further from one edge or both than is given, and one just inside the true gap may be missed."]}, "run_times": {"this_property": ["Our DFT code, r²SCAN single point (14 atoms, 32 k-points): 8 s on 4 vCPUs (Intel Xeon Platinum 8375C).", "Our DFT code, HSE06 single point with band energies (14 atoms, 3×3×3 k-mesh, bands at 5 k-points): 19 s on 16 vCPUs (AMD EPYC).", "Our DFT code, r²SCAN single point with band energies (14 atoms, 54 k-points, bands at 4 k-points): 4 s on 4 vCPUs (Intel Xeon 6975P-C).", "Our DFT code, r²SCAN DFPT Γ-point phonons, permittivity and Born charges with their ground state (14 atoms, 32 k-points, further k-points of its own for the field's response): 32 s on 4 vCPUs (Intel Xeon 6975P-C).", "pydefect, finite-size charge corrections, 17 runs: 2 to 6 s each on 4 vCPUs, summing to 40 s.", "Its runs, timed or not, include those on the perfect crystal, and the semilocal search for the defect's structures."]}}